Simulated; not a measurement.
{"material": "amorphous Zn₆₄In₃₆ oxide", "family": "amorphous oxide semiconductors", "design": {"base": "Zn", "second": "In", "second_percent": 36, "third": null, "third_percent": 0, "fourth": null, "fourth_percent": 0}, "nominal_atomic_percent": {"In": 16.51, "O": 54.13, "Zn": 29.36}, "method": "One cell of this glass, which learned potentials quenched from the melt and DFT then relaxed. One cell's values scatter about the glass's. Springs kept the hot anions from pairing. So fast a quench leaves more disorder than a real glass has, and the composition may really crystallise or unmix. VASP then calculated the cells in r²SCAN+rVV10 at one k-point, without spin. A cell counts as relaxed if no force is over 0.15 eV/Å. A learned potential proposes how the ions follow a strain or a field, and directions in which it slides are pinned. That can leave one cell's modulus a fifth too high. The moduli are Voigt's averages, an upper bound. Neighbours are counted within 1.32 times the cation's usual distance to its three nearest anions, and their means are over the cations. The mean bond length averages each kind of bond's median. The formation energy is from the elements' crystals and molecules, whose runs had their own cutoff and k-meshes, with no correction. The electrons' responses are plain r²SCAN's. ε∞ is from our DFT code, by perturbation theory on a 3×3×3 mesh, with the cells as VASP had relaxed them. The ions' part of κ is VASP's, with Born charges from a finite field at one k-point. The spectrum is VASP's, of independent electrons on a 3×3×3 mesh, with the empty bands raised by HSE06's shift. Tauc's line is fitted where α is 30,000 to 200,000 per cm, and no gap is given where it ends well below the cells' lowest transitions. The index is at 633 nm, from our DFT code's ε∞, with that spectrum's dispersion.", "check_against_measurements": {"summary": "Against measurements on dense films and bulk glasses of oxides and oxynitrides, this method's mean error, and its root-mean-square error in a change, were: density 1% low and 5% (45 cases); Young's modulus 18% low and 21% (29 cases); index 1% high and 3% (34 cases); dielectric constant κ 3% low and 37% (76 cases); Tauc gap 13% low and 23% (31 cases, and 1 with no value). Over amorphous materials of all sorts, they were 1% high and 2% for 50 bond lengths, and 1% high and 13% for 53 coordination numbers. No formation energy or thermal conductivity was compared. Those cases had ε∞ from VASP's finite field at one k-point, so the index and κ with our DFT code's ε∞ haven't been compared with measurements.", "properties": {"density": {"bar": "met", "least_change_taken_as_resolved": "12%"}, "Young's modulus": {"bar": "missed, with an error in a change of 21% (23% among films), against a bar of 11% and 64% for predicting no change", "least_change_taken_as_resolved": "26%"}, "refractive index": {"bar": "missed, with an error in a change of 4.1% among films, against a bar of 3.5% and 19% for predicting no change", "least_change_taken_as_resolved": "7%"}, "dielectric constant κ": {"bar": "missed, with an error in a change of 37% (45% among films), against a bar of 15% and 90% for predicting no change", "least_change_taken_as_resolved": "57%"}, "mean bond length": {"bar": "missed, with an error in a change of 2.7% among films, against a bar of 2% and 22% for predicting no change", "least_change_taken_as_resolved": "4%"}, "mean coordination number": {"bar": "missed, with an error in a change of 13% (15% among films), against a bar of 10% and 69% for predicting no change", "least_change_taken_as_resolved": "17%"}}}, "atoms_in_the_cell": {"In": 16, "O": 52, "Zn": 28}, "density_g_per_cm3": 5.973, "youngs_modulus_gpa": 90.07, "mean_coordination": 4.409, "mean_bond_length_angstrom": 2.04, "formation_energy_ev_per_atom": -1.625, "static_dielectric_constant": 13.084, "refractive_index": 2.201, "bulk_modulus_gpa": 103.579, "shear_modulus_gpa": 33.234, "electronic_dielectric_constant": 4.405, "hse06_gap_between_levels_at_gamma_ev": 2.193, "failures": [], "structure_from_the_learned_potential": {"cubic_cell_side_angstrom": 10.797, "positions_angstrom": {"In": [[1.837, 2.319, 6.521], [3.335, 5.564, 6.232], [6.153, 7.639, 7.591], [5.057, 2.592, 6.192], [4.222, 10.215, 8.282], [9.322, 0.839, 0.473], [10.748, 5.436, 6.593], [8.923, 8.359, 4.954], [9.537, 1.065, 6.141], [6.671, 0.004, 5.564], [7.765, 3.785, 7.592], [7.171, 6.425, 1.824], [8.392, 6.418, 9.506], [6.587, 5.784, 5.163], [10.065, 8.545, 1.559], [4.125, 7.534, 10.748]], "O": [[6.828, 3.058, 9.37], [10.446, 1.647, 2.2], [2.555, 1.106, 0.02], [2.652, 5.901, 4.301], [0.758, 0.552, 6.06], [7.734, 7.145, 6.142], [2.926, 8.988, 0.74], [8.621, 10.008, 6.435], [9.388, 4.387, 2.596], [3.139, 3.0, 4.964], [5.227, 10.72, 2.002], [4.906, 6.866, 5.954], [4.538, 8.074, 8.831], [8.34, 9.915, 1.379], [3.733, 3.947, 10.005], [4.433, 2.483, 1.888], [1.461, 3.228, 8.423], [2.22, 9.893, 8.522], [3.614, 1.451, 7.547], [6.697, 5.634, 8.304], [5.937, 5.643, 3.258], [10.585, 8.416, 7.918], [9.737, 2.93, 10.652], [7.261, 9.488, 4.066], [9.524, 5.074, 8.237], [7.453, 5.297, 0.203], [9.918, 7.276, 10.652], [5.491, 0.06, 9.852], [3.79, 5.987, 1.343], [0.569, 3.776, 5.463], [8.436, 1.315, 4.416], [7.68, 2.071, 1.649], [6.646, 1.457, 7.06], [2.114, 8.88, 5.362], [0.696, 7.162, 2.455], [1.747, 6.021, 7.443], [6.85, 3.868, 5.741], [1.679, 4.189, 1.965], [10.452, 6.768, 5.052], [2.355, 0.345, 3.126], [9.399, 2.496, 7.519], [4.32, 4.186, 7.34], [0.219, 10.23, 0.585], [7.569, 8.311, 9.026], [1.991, 6.517, 10.174], [4.393, 8.393, 3.461], [10.257, 9.546, 3.715], [8.396, 0.098, 9.538], [6.1, 8.032, 0.904], [5.381, 1.346, 4.476], [5.29, 9.536, 6.587], [8.673, 7.344, 2.884]], "Zn": [[6.108, 1.603, 2.611], [1.75, 4.138, 3.924], [1.091, 10.373, 4.349], [1.751, 6.132, 1.254], [8.675, 10.651, 3.157], [1.196, 9.365, 7.027], [10.427, 3.274, 8.942], [1.389, 7.466, 4.264], [2.968, 2.23, 9.292], [7.787, 3.433, 0.278], [1.823, 10.009, 10.34], [3.644, 1.743, 3.539], [6.877, 1.155, 8.945], [3.491, 9.725, 2.382], [10.746, 3.505, 1.44], [4.091, 8.642, 5.334], [8.859, 2.71, 3.209], [4.437, 0.887, 0.532], [9.022, 9.465, 8.327], [4.178, 6.489, 3.157], [7.005, 9.512, 10.579], [5.358, 4.412, 9.077], [6.116, 9.11, 2.582], [10.055, 5.975, 3.257], [1.311, 0.914, 1.567], [3.64, 4.028, 1.164], [0.601, 7.493, 9.345], [2.336, 4.98, 9.036]]}}, "structure_relaxed_by_dft": {"cubic_cell_side_angstrom": 10.775, "positions_angstrom": {"In": [[1.824, 2.324, 6.503], [3.327, 5.522, 6.194], [6.137, 7.621, 7.572], [5.043, 2.583, 6.19], [4.191, 10.186, 8.27], [9.302, 0.835, 0.478], [10.719, 5.452, 6.592], [8.91, 8.341, 4.948], [9.513, 1.065, 6.133], [6.659, 10.774, 5.557], [7.741, 3.789, 7.582], [7.163, 6.382, 1.82], [8.38, 6.417, 9.488], [6.578, 5.781, 5.137], [10.039, 8.527, 1.561], [4.117, 7.509, 10.726]], "O": [[6.802, 3.045, 9.348], [10.43, 1.66, 2.213], [2.556, 1.097, 0.019], [2.639, 5.886, 4.275], [0.755, 0.552, 6.051], [7.728, 7.124, 6.139], [2.912, 8.954, 0.75], [8.606, 9.985, 6.42], [9.342, 4.394, 2.571], [3.135, 3.021, 4.959], [5.238, 10.693, 1.994], [4.893, 6.84, 5.941], [4.534, 8.068, 8.822], [8.315, 9.889, 1.371], [3.727, 3.929, 10.0], [4.442, 2.481, 1.892], [1.46, 3.216, 8.406], [2.191, 9.835, 8.504], [3.591, 1.427, 7.518], [6.673, 5.628, 8.3], [5.919, 5.601, 3.242], [10.542, 8.358, 7.865], [9.716, 2.908, 10.629], [7.249, 9.462, 4.066], [9.503, 5.072, 8.234], [7.449, 5.276, 0.19], [9.914, 7.273, 10.626], [5.476, 0.052, 9.832], [3.788, 5.972, 1.341], [0.562, 3.785, 5.456], [8.403, 1.326, 4.413], [7.678, 2.048, 1.645], [6.634, 1.456, 7.046], [2.113, 8.875, 5.34], [0.689, 7.153, 2.445], [1.755, 6.016, 7.419], [6.817, 3.867, 5.735], [1.666, 4.183, 1.946], [10.435, 6.766, 5.039], [2.357, 0.351, 3.122], [9.38, 2.516, 7.483], [4.29, 4.163, 7.348], [0.213, 10.219, 0.599], [7.547, 8.3, 9.009], [2.006, 6.501, 10.143], [4.401, 8.383, 3.457], [10.231, 9.533, 3.701], [8.4, 0.11, 9.51], [6.091, 7.989, 0.898], [5.364, 1.335, 4.478], [5.282, 9.515, 6.585], [8.644, 7.327, 2.885]], "Zn": [[6.114, 1.594, 2.628], [1.722, 4.129, 3.899], [1.088, 10.359, 4.333], [1.749, 6.131, 1.246], [8.646, 10.641, 3.148], [1.167, 9.345, 6.994], [10.404, 3.266, 8.923], [1.397, 7.457, 4.246], [2.975, 2.221, 9.269], [7.756, 3.412, 0.277], [1.809, 9.985, 10.324], [3.635, 1.748, 3.54], [6.864, 1.141, 8.926], [3.497, 9.713, 2.378], [10.718, 3.514, 1.417], [4.085, 8.629, 5.326], [8.86, 2.71, 3.211], [4.445, 0.902, 0.536], [9.007, 9.443, 8.314], [4.169, 6.485, 3.153], [6.977, 9.492, 10.558], [5.342, 4.415, 9.08], [6.13, 9.08, 2.564], [10.034, 5.96, 3.261], [1.316, 0.926, 1.567], [3.64, 4.022, 1.177], [0.623, 7.475, 9.301], [2.347, 4.964, 9.006]]}}, "run_times": ["melt and quench on the learned potential PET-MAD-S 1.6, 6 runs (96 to 98 atoms): 2,405 to 6,053 s each on 16 vCPUs (AMD EPYC, Intel Xeon).", "r²SCAN response to a field in our DFT code, 4 runs (96 to 98 atoms): 27 to 34 s each on one H100."]}